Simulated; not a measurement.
{"formula": "Mg2Au6Zn", "space_group": "P4_2/mnm", "property": "relaxed structure and formation energy", "method": {"name": "r²SCAN", "program": "dft", "known_error": "On alloys and other crystals with few anions or none in our tests, it missed measured formation enthalpies by 0.05 eV per atom and volumes by 1.5% on average. Its competing phases and elements may have used any of our builds. Put on one zero, their energies agreed within 0.13 meV per atom in nine of ten, but about one magnetic run in fifty ended in another state."}, "notes": ["A learned potential took the relaxation's first steps, and DFT finished it. No distortion of lower symmetry was looked for, except any that an order of spins or orbitals brings, so the crystal may be unstable against one.", "The values with spin–orbit coupling rest on a further run, with no atom moved. All the others leave it out.", "The hull is built from a list of measured and predicted phases of these elements, in the same method. Most of those were relaxed by a learned potential and then loosely by DFT, which in a few left the potential's cell as it was.", "In our tests the cohesive energies of 22 transition metals missed by 0.4 eV per atom on average, and a compound carries its elements' errors in proportion.", "The states at the Fermi level are averaged over about 0.1 eV.", "A label such as Au1 counts that element's sites, in the structure's order.", "The formation energy is relative to hcp Mg, fcc Au and hcp Zn.", "Our list of phases has no other structure of this formula, so none was compared."], "structure": {"cell": {"a": 8.486, "c": 4.225}, "sites": [["Mg", "4f", 0.3076, 0.3076, 0], ["Au", "4g", 0.3647, 0.6353, 0], ["Au", "8i", 0.0189, 0.674, 0], ["Zn", "2a", 0, 0, 0]], "relaxed_in": "r²SCAN", "before_relaxation": {"source": "a calculated one from the Alexandria database", "space_group": "P4_2/mnm", "cell": {"a": 8.638, "c": 4.209}, "sites": [["Mg", "4f", 0.3112, 0.3112, 0], ["Au", "4g", 0.3602, 0.6398, 0], ["Au", "8i", 0.0146, 0.6742, 0], ["Zn", "2a", 0, 0, 0]]}}, "values": {"formation_energy_eV_per_atom": -0.389, "energy_above_hull_meV_per_atom": 5, "cohesive_energy_eV_per_atom": 3.21, "band_gap_eV": 0.0, "states_at_fermi_level_per_eV_per_atom": 0.24, "unenhanced_sommerfeld_coefficient_mJ_per_K2_per_mol_of_atoms": 0.56, "density_g_per_cm3": 14.14, "volume_Å3_per_atom": 16.9, "magnetic_order": "none", "formation_energy_with_spin_orbit_eV_per_atom": -0.393, "band_gap_with_spin_orbit_eV": 0.0, "states_at_fermi_level_with_spin_orbit_per_eV_per_atom": 0.25, "dimensions_of_bonding": 3, "is_polar": false, "nearest_neighbours_Å": {"Au–Zn": 2.66, "Mg–Au": 2.77}, "neighbours": {"Mg": "10 Au at 2.77 to 2.96 Å and 2 Zn at 3.13 Å [cuboctahedron]", "Au1": "2 Zn at 2.66 Å, 4 Mg (2 at 2.82 and 2 at 2.96 Å) and 6 Au (2 at 2.95 and 4 at 2.97 Å)", "Au2": "1 Zn at 2.77 Å, 3 Mg (1 at 2.77 and 2 at 2.81 Å) and 8 Au (1 at 2.95, 3 at 2.97 and 4 at 2.98 Å) [cuboctahedron]", "Zn": "8 Au (4 at 2.66 and 4 at 2.77 Å) and 4 Mg at 3.13 Å [distorted cuboctahedron]"}, "lowest_mixture_of_other_formulas": [{"formula": "MgAu3", "space_group": "Cmcm", "share_of_atoms": 0.667, "formation_energy_eV_per_atom": -0.409, "structure_is_from": "the Materials Project"}, {"formula": "MgAu2Zn", "space_group": "P6_3/mmc", "share_of_atoms": 0.222, "formation_energy_eV_per_atom": -0.431, "structure_is_from": "OQMD"}, {"formula": "AuZn", "space_group": "P2_13", "share_of_atoms": 0.111, "formation_energy_eV_per_atom": -0.232, "structure_is_by_analogy": true}], "energy_above_that_mixture_meV_per_atom": 5}, "notes_on_the_results": {"notes": ["The AuZn in the mixture lies 10 meV per atom below a measured form, which is in space group Pm-3m (COD 1510322).", "The relaxed crystal is itself among the listed phases, one from Alexandria.", "No lower state came from starting with parallel spins."]}, "run_times": {"relaxation_and_ground_state": ["The learned potential PET-MAD, first guess at the structure, which DFT may not use (18 atoms): 12 s on 4 vCPUs (AMD EPYC).", "r²SCAN single point, 5 runs (18 atoms): from 24 s (108 k-points, light settings) to 56 s (300 k-points) on 4 vCPUs (Intel Xeon), summing to 3.4 min.", "r²SCAN relaxation (18 atoms, 108 k-points, 5 steps): 9 s on 16 vCPUs (AMD EPYC).", "r²SCAN single point with band energies (18 atoms, 160 k-points, bands at 103 k-points): 20 s on 16 vCPUs (Intel Xeon).", "r²SCAN single point with density of states (18 atoms, 64 k-points, 512-point k-mesh for the density of states): 15 s on 16 vCPUs (Intel Xeon).", "r²SCAN+SOC single point with density of states (18 atoms, 64 k-points, 512-point k-mesh for the density of states): 29 s on 16 vCPUs (AMD EPYC).", "Together these used 34 vCPU-minutes."]}}